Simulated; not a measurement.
{"subject": "Segregation of W in place of Ni to the Σ3 (111)[1-10] symmetric tilt boundary of NiAl (CsCl type)", "series": ["Guests in place of Ni at the Σ3 (111)[1-10] symmetric tilt boundary of NiAl (CsCl type), in which the guest changes", "W in place of Ni at the grain boundaries of NiAl (CsCl type), in which the boundary changes"], "method": "Plane-wave PAW r²SCAN, at a cutoff of 480 eV, with no spin–orbit coupling, zero-point energy or entropy. The periodic cell has 128 sites and one guest for every 0.57 nm² of the boundary, 8.1 Å from its images. Its size is fixed, and its second boundary, whose atoms are held, is 13.6 Å away. The learned potential PET-MAD proposed forms at the boundary from 24 starts. r²SCAN relaxed 2 of those forms, mostly the likeliest to be lowest. The perfect crystal, in a cell of 128 sites, was searched likewise. Throughout, the perfect crystal included, the guest replaces one Ni atom. It may prefer another sort of site, which isn't compared here. A guest beside a vacancy wasn't tried, and a large one may lie lower there. Relaxations ran to 0.015 eV/Å, looser than the program's default, on 6 k-points with a Gaussian smearing of 0.25 eV. Each energy is a single point on 35 k-points, at a smearing of 0.15 eV, with a search for lower electronic states, extrapolated to no smearing. In those the program solves a few k-points and interpolates to the rest, which isn't its default, and the search's trials take a coarser mesh. The other cells' meshes are about as dense. The other methods are such single points on r²SCAN's lowest structures, scaled to their own volume of NiAl: PBEsol (360 eV, lengths × 0.9993) and RPBE (360 eV, lengths × 1.0186). Neighbours are an element's atoms up to 1.25 times as far as its nearest. A segregation energy is a form's energy less that of the guest's lowest form in the perfect crystal, so a negative one means that the boundary binds it. The perfect crystal's lowest form was also relaxed in r²SCAN in a cell of 432 sites. That changes its lowest energy by -0.12 eV in r²SCAN, and the segregation energies count from there. PBEsol and RPBE take r²SCAN's change. Whether the guest would dissolve or precipitate isn't tested.", "known_errors": "In our tests on 6 cases in conducting compounds, twice the area moved the lowest segregation energy by 0.03 eV on average (3% of the mean size, and at most 0.05 eV), and the change in the work of separation by 0.02 eV on average (2% of the mean size, and at most 0.03 eV). Harder searches on other potentials found a form over 0.05 eV lower, in the bulk or at the boundary, in 1 of 20 random cases, and on the faces in 1 of 20. The wider cells were of NiAl, RuAl and TiN, the searches were in those, ZrN and TaN, and neither had a silicide or an antisite. ", "lab_check": "Too few measurements could be compared to pass or fail our segregation energies in conducting compounds. Against the only one, a loosely measured free energy in NiAl, r²SCAN bound the guest too strongly, by 438% of the measured size.", "clean_boundary": {"method": "r²SCAN", "crystal": "CsCl type", "sigma": 3, "disorientation_deg": 60.0, "energy_J_m2": 0.834, "excess_volume_A": 0.34, "work_of_separation_J_m2": 3.69, "roomiest_hole_radius_A": 1.94, "roomiest_hole_radius_in_the_bulk_A": 1.6, "repeat_in_coincidence_cells": 1, "found_by": "A search of 665 trials on interatomic potentials, ranked by the learned PET-MAD, varied the grains' slide, the boundary's number of atoms and its repeat, at the crystal's composition. r²SCAN relaxed the lowest candidates, and this is the lowest of those that ended soundly, or the simplest that ties with it."}, "in_the_perfect_crystal": [{"form": "in place of Ni", "r²SCAN": {"site_without_the_guest": {"neighbours": "8 Al at a mean 2.48 Å and 6 Ni at a mean 2.86 Å", "Voronoi_volume_A3": 11.7}, "guest_to_neighbours_A": {"Al": [2.56, 2.56, 2.56, 2.56, 2.56, 2.56, 2.56, 2.56], "Ni": [2.89, 2.89, 2.89, 2.89, 2.9, 2.9]}, "guest_Voronoi_volume_A3": 12.7, "largest_move_of_the_host_A": 0.08, "guest_Bader_charge_e": -3.3, "guest_Hirshfeld_moment_muB": 0.0}, "PBEsol": {"guest_Hirshfeld_moment_muB": 0.0}, "RPBE": {"guest_Hirshfeld_moment_muB": 0.0}}], "at_the_boundary": [{"form": "in place of Ni, 2.6 Å from the plane", "such_places_per_nm2": 14.08, "r²SCAN": {"site_without_the_guest": {"neighbours": "8 Al at a mean 2.51 Å and 6 Ni at a mean 2.81 Å", "Voronoi_volume_A3": 11.9}, "guest_to_neighbours_A": {"Al": [2.56, 2.56, 2.56, 2.59, 2.59, 2.59, 2.61, 2.65], "Ni": [2.73, 2.73, 2.73, 2.92, 2.92, 2.92]}, "guest_Voronoi_volume_A3": 12.7, "largest_move_of_the_host_A": 0.1, "guest_Bader_charge_e": -2.74, "guest_Hirshfeld_moment_muB": 0.0, "segregation_energy_eV": -0.38}, "PBEsol": {"guest_Hirshfeld_moment_muB": 0.0}, "RPBE": {"guest_Hirshfeld_moment_muB": 0.0}}, {"form": "in place of Ni, 1.2 Å from the plane", "such_places_per_nm2": 14.08, "r²SCAN": {"site_without_the_guest": {"neighbours": "7 Al at a mean 2.49 Å and 4 Ni at a mean 2.63 Å", "Voronoi_volume_A3": 11.8}, "guest_to_neighbours_A": {"Ni": [2.27], "Al": [2.55, 2.55, 2.55, 2.59, 2.69, 2.69, 2.7]}, "guest_Voronoi_volume_A3": 13.5, "largest_move_of_the_host_A": 0.17, "guest_Bader_charge_e": -2.63, "guest_Hirshfeld_moment_muB": 0.0, "segregation_energy_eV": 0.4}}], "lowest_form": {"segregation_energy_eV": {"r²SCAN": -0.38, "PBEsol": -0.38, "RPBE": -0.33}, "agreement": "The methods agree on the sign. In r²SCAN, PBEsol and RPBE the boundary binds the guest. They span 0.05 eV, or 13% of the largest."}, "cohesion": {"method": "The cell is parted at the weakest cut that was found for the clean boundary (others may be as weak) by 13 Å of vacuum, with a dipole correction, and relaxed. The change in the work of separation is the guest's energy on the faces less that in its lowest form at the boundary (Rice and Wang's measure), so a positive one strengthens it and a negative one embrittles it. This is ideal brittle parting, with no plasticity, and it matters only as far as the guest gathers there. r²SCAN relaxed 3 of the potential's forms on the faces.", "lab_check": "Too few measurements could be compared to pass or fail our changes to cohesion in conducting compounds. r²SCAN had the right sign for 0 of 2 guests that mechanical tests find to strengthen NiAl's boundaries, or for 2 of 2 with the guest left where the cut finds it. No other compound was checked.", "doubts": ["Some of these results are doubtful; see the notes after them."], "with_the_guest_in_its_lowest_form_on_or_just_under_either_face": {"form": "in place of Ni, 1.1 Å beneath the outermost plane of a face that ends in Ni", "r²SCAN": {"site_without_the_guest": {"neighbours": "7 Al at a mean 2.50 Å and 6 Ni at a mean 2.79 Å", "Voronoi_volume_A3": 13.1}, "guest_to_neighbours_A": {"Ni": [2.54, 2.54, 2.54, 3.0, 3.0, 3.0], "Al": [2.59, 2.59, 2.59, 2.68, 2.68, 2.68, 2.72]}, "guest_Voronoi_volume_A3": 14.4, "largest_move_of_the_host_A": 0.2, "guest_Bader_charge_e": -1.21, "guest_Hirshfeld_moment_muB": 0.69, "change_in_work_function_eV": 0.13, "segregation_energy_eV": -0.62}, "PBEsol": {"guest_Hirshfeld_moment_muB": 0.0}, "RPBE": {"guest_Hirshfeld_moment_muB": 0.0}, "change_in_work_of_separation_eV_per_guest": {"r²SCAN": -0.24, "PBEsol": -0.2, "RPBE": -0.08}, "at_this_coverage": {"r²SCAN": {"J_m2": -0.07, "percent_of_the_clean_work": -1.8}}, "agreement": "The methods agree on the sign. In r²SCAN, PBEsol and RPBE it lowers the work of separation of the boundary. They span 0.16 eV, or 67% of the largest."}, "with_the_guest_left_where_that_cut_finds_it": "the same form", "notes_on_the_results": {"doubts": ["So its faces are metastable, and the value of a guest that disturbs them is unsure by up to about 0.7 eV."]}}, "structure": {"about": "The lowest form at the boundary, relaxed in r²SCAN, in Å, from the guest outwards. The boundary is normal to z.", "cell": [[8.1, 0.0, 0.0], [4.05, 7.015, 0.0], [0.0, 0.0, 27.127]], "atoms": "W 0.00 0.00 0.00; Al -2.09 -1.21 0.86; Al 2.09 -1.20 0.86; Al 0.00 2.41 0.86; Al 2.07 1.20 -0.99; Al -2.07 1.20 -1.00; Al 0.00 -2.40 -1.00; Al 0.00 0.00 -2.61; Al 0.00 0.00 2.65; Ni -2.03 1.18 1.39; Ni 0.00 -2.35 1.39; Ni 2.04 1.18 1.39; Ni 0.00 2.34 -1.74; Ni 2.03 -1.17 -1.74; Ni -2.03 -1.17 -1.74; Ni -4.05 0.00 -0.02; Ni -2.03 -3.50 -0.02; Ni 2.04 1.18 -3.46; Ni -2.05 1.18 -3.46; Ni 0.00 -2.36 -3.46; Ni -2.03 1.18 3.76; Ni 0.01 -2.34 3.76; Ni 2.03 1.17 3.76; Al 4.05 2.34 0.81; Al -4.05 -2.34 -0.94; Al 2.02 3.51 -2.57; Al -4.05 0.00 -2.57; Al 2.06 3.49 2.59; Al 4.05 0.04 2.59; Al 0.00 2.34 -4.24; Al 2.03 -1.17 -4.24; Al -2.03 -1.17 -4.23; Ni -4.05 -2.34 1.42; Al -2.03 -1.17 4.36; Al 0.00 2.35 4.35; Al 2.04 -1.17 4.35; Ni 4.05 2.34 -1.76; Ni 0.00 0.00 -5.03; Ni 0.01 0.00 5.16; Ni -4.05 -2.34 -3.36; Ni -4.04 -2.33 3.76; Al 4.05 2.34 -4.25; Al 2.02 1.17 -5.91; Al -2.03 1.17 -5.91; Al 0.00 -2.34 -5.91; Al 4.05 2.34 4.36; Ni 2.02 3.50 -5.05; Ni 4.05 0.00 -5.05; Al -2.02 1.17 6.11; Al 0.00 -2.33 6.11; Al 2.03 1.17 6.11; Ni -2.02 -3.51 5.18; Ni -4.05 0.01 5.18; Ni -6.07 -3.50 -0.02; Ni 0.00 2.34 -6.72; Ni 2.02 -1.17 -6.72; Ni -2.03 -1.17 -6.72; Ni 2.03 -1.17 6.87; Ni 0.00 2.34 6.87; Ni -2.02 -1.17 6.88; Al 6.05 3.49 2.59; Al -6.07 -3.51 -2.57; Al 0.00 0.00 -7.48; Al -4.05 -2.34 -5.88; Al -4.05 -2.34 6.11; Al 0.00 0.00 7.69; Ni 4.05 2.34 -6.74; Ni 4.05 2.34 6.87; Al -4.05 -0.01 -7.49; Al -2.03 -3.51 -7.49; Ni 6.07 3.50 -5.05; Al -4.05 0.00 7.69; Al -2.03 -3.51 7.69; Ni 6.07 3.51 5.18; Ni 2.02 1.17 -8.42; Ni -2.03 1.17 -8.42; Ni -0.01 -2.35 -8.42; Ni -2.03 1.17 8.55; Ni 0.00 -2.34 8.55; Ni 2.03 1.17 8.55; Al -0.01 2.33 -9.24; Al 2.02 -1.17 -9.24; Al -2.03 -1.17 -9.24; Ni -4.06 -2.34 -8.43; Al 2.02 -1.17 9.36; Al 0.00 2.34 9.36; Al -2.02 -1.17 9.36; Ni -4.05 -2.34 8.56; Ni -0.01 0.00 -9.82; Ni 0.00 0.00 10.16; Al -6.07 -3.51 -7.49; Al 4.04 2.33 -9.24; Al -6.07 -3.51 7.69; Al 4.05 2.34 9.36; Ni 2.02 3.50 -9.82; Ni 4.04 0.00 -9.82; Ni 4.05 0.00 10.16; Ni 2.03 -3.51 10.16; Ni 2.02 3.51 10.16; Al 2.02 1.17 -11.00; Al -0.01 -2.34 -11.00; Al -2.03 1.17 -11.00; Al -2.03 1.17 11.02; Al 2.02 1.17 11.02; Al 0.00 -2.34 11.02; Al -4.06 -2.34 -11.00; Al -4.05 -2.34 11.02; Ni 6.07 3.50 -9.82; Ni 0.00 2.34 11.84; Ni 2.02 -1.17 11.84; Ni -2.03 -1.17 11.84; Ni -0.01 0.00 -12.18; Al 0.00 0.00 12.61; Ni 4.05 2.34 11.84; Ni 2.02 3.50 -12.18; Ni 4.04 0.00 -12.18; Al -0.01 2.33 -12.76; Al 2.02 -1.17 -12.76; Al -2.03 -1.17 -12.76; Al 2.02 3.51 12.61; Al 4.05 0.00 12.61; Al 4.04 2.33 -12.76; Ni 2.02 1.17 13.55; Ni -2.03 1.17 13.55; Ni -0.01 -2.34 13.55; Ni 6.07 3.50 -12.18; Ni -4.06 -2.34 13.55; Al 6.07 3.51 12.61"}, "run_times": ["relaxations with the learned potential PET-MAD, which propose the guest's sites, 3 runs (128 atoms): 65 to 107 s each on 16 vCPUs (AMD EPYC, Intel Xeon).", "r²SCAN relaxation, 12 runs (128 atoms): 71 to 614 s each on 8 vCPUs (AMD EPYC, Intel Xeon).", "r²SCAN single point, with a search for lower electronic states, in the DFT code, 2 runs (128 atoms): 30 to 32 s each on one H200.", "r²SCAN single point, with a search for lower electronic states, in the DFT code, 6 runs (128 to 432 atoms): 38 to 159 s each on one H100.", "PBEsol stresses of the perfect crystal, for its lattice, in the DFT code (2 atoms): 5 s on 16 vCPUs (AMD EPYC).", "PBEsol single point, with a search for lower electronic states, in the DFT code (128 atoms): 23 s on one H200.", "PBEsol single point, with a search for lower electronic states, in the DFT code, 4 runs (128 atoms): 56 to 229 s each on 16 vCPUs (AMD EPYC, Intel Xeon).", "RPBE stresses of the perfect crystal, for its lattice, in the DFT code (2 atoms): 7 s on 16 vCPUs (AMD EPYC).", "RPBE single point, with a search for lower electronic states, in the DFT code (128 atoms): 18 s on one H200.", "RPBE single point, with a search for lower electronic states, in the DFT code, 4 runs (128 atoms): 88 to 307 s each on 16 vCPUs (AMD EPYC, Intel Xeon).", "r²SCAN single point, with a search for lower electronic states, in the DFT code, 4 runs (128 atoms): 340 to 669 s each on 16 vCPUs (AMD EPYC, Intel Xeon).", "r²SCAN single point, with a search for lower electronic states, in the DFT code, in which at least one calculation stopped for want of memory (128 atoms): 1,556 s on 16 vCPUs (Intel Xeon).", "r²SCAN relaxation, 2 runs (128 to 432 atoms): 18 to 21 s each on one H100.", "PBEsol single point, with a search for lower electronic states, in the DFT code (128 atoms): 37 s on one H100.", "RPBE single point, with a search for lower electronic states, in the DFT code (128 atoms): 49 s on one H100."]}